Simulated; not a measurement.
{"formula": "LiCeYS4", "space_group": "Imma", "property": "relaxed structure and formation energy", "method": {"name": "r²SCAN+rVV10", "program": "dft", "known_error": "On compounds with a large volume per atom in our tests, it missed measured formation enthalpies by 0.06 eV per atom and volumes by 1.7% on average. Its competing phases and elements may have used any of our builds. Put on one zero, their energies agreed within 0.13 meV per atom in nine of ten, but about one magnetic run in fifty ended in another state."}, "notes": ["A learned potential took the relaxation's first steps, and DFT finished it. No distortion of lower symmetry was looked for, except any that an order of spins or orbitals brings, so the crystal may be unstable against one.", "The hull is built from a list of measured and predicted phases of these elements, in the same method. Most of those were relaxed by a learned potential and then loosely by DFT, which in a few left the potential's cell as it was.", "In our tests the cohesive energies of 22 transition metals missed by 0.4 eV per atom on average, and a compound carries its elements' errors in proportion.", "A label such as S1 counts that element's sites, in the structure's order.", "The formation energy is relative to bcc Li, fcc Ce, hcp Y (ferromagnetic in r²SCAN+rVV10, unlike the real metal; the moments lower that metal by about 40 meV per Y atom) and orthorhombic S₈.", "Our list of phases has no other structure of this formula, so none was compared.", "r²SCAN leaves the 4f electron of trivalent Ce at the Fermi level, which can make an insulator a metal. A partly filled 4f shell has several states in r²SCAN, and a calculation can end in one that is up to 0.1 eV per atom above the lowest.", "The gap in r²SCAN+rVV10 is typically 20 to 30% too narrow, by our tests."], "caution": "Some of these results are doubtful; see the notes after them.", "structure": {"cell": {"a": 7.828, "b": 8.101, "c": 11.129}, "sites": [["Li", "4e", 0, 0.25, 0.6343], ["Ce", "4a", 0, 0, 0], ["Y", "4c", 0.25, 0.25, 0.25], ["S", "8h", 0, 0.0153, 0.2428], ["S", "8i", 0.2355, 0.25, 0.0042]], "relaxed_in": "r²SCAN+rVV10", "before_relaxation": {"source": "a calculated one from the Alexandria database", "space_group": "Imma", "cell": {"a": 7.862, "b": 8.163, "c": 11.255}, "sites": [["Li", "4e", 0, 0.25, 0.6333], ["Ce", "4a", 0, 0, 0], ["Y", "4c", 0.25, 0.25, 0.25], ["S", "8h", 0, 0.0156, 0.2415], ["S", "8i", 0.234, 0.25, 0.0056]]}}, "values": {"formation_energy_eV_per_atom": -2.024, "energy_above_hull_meV_per_atom": 84, "cohesive_energy_eV_per_atom": 5.26, "band_gap_eV": 1.35, "gap_is_direct": false, "least_direct_gap_eV": 1.38, "density_g_per_cm3": 3.43, "volume_Å3_per_atom": 25.2, "magnetic_order": "none", "dimensions_of_bonding": 3, "is_polar": false, "nearest_neighbours_Å": {"Li–S": 2.55, "Ce–S": 2.7, "Y–S": 2.73}, "neighbours": {"Li": "4 S (2 at 2.55 and 2 at 2.58 Å) [LiS₄ tetrahedron, angles 107 to 115°]", "Ce": "6 S (2 at 2.70 and 4 at 2.74 Å) [CeS₆ octahedron, angles 85 to 95°]", "Y": "6 S (4 at 2.73 and 2 at 2.74 Å) [YS₆ octahedron, angles 87 to 93°]", "S1": "1 Li at 2.55 Å, 1 Ce at 2.70 Å and 2 Y at 2.73 Å", "S2": "1 Li at 2.58 Å, 1 Y at 2.74 Å and 2 Ce at 2.74 Å"}, "shortest_distances_of_other_pairs_Å": {"Y–Y": 3.91, "Ce–Y": 3.96}, "lowest_mixture_of_other_formulas": [{"formula": "LiYS2", "space_group": "R-3m", "share_of_atoms": 0.571, "formation_energy_eV_per_atom": -2.136, "structure_is_from": "the Materials Project"}, {"formula": "CeS2", "space_group": "P2_1/c", "share_of_atoms": 0.429, "formation_energy_eV_per_atom": -2.07, "structure_is_from": "the Materials Project"}], "energy_above_that_mixture_meV_per_atom": 84}, "notes_on_the_results": {"notes": ["Through its 4 S, Li shares corners with 6 Ce and 6 Y. Through its 6 S, Ce shares edges with 2 Ce and 4 Y, and corners with 6 Li. Through its 6 S, Y shares edges with 4 Ce and 2 Y, and corners with 6 Li.", "No moments survive from a start with parallel spins.", "The band gap is indirect, from the zone-boundary point k = (0, 0.5, 0.5) to the zone-boundary point k = (0, 0, 1). The least direct gap lies at Γ. Here k is in the reciprocal axes of the conventional cell.", "Its Ce comes out tetravalent, with no moment, which is doubtful in a compound without N, O, F or Cl: in our tests Ce was trivalent in all 30 such compounds that had a gap and a measured structure, though most of their formulas ask for that. So the real crystal, if it exists, may have moments on Ce, and then a narrower gap or none, whatever the method's usual error."]}, "run_times": {"relaxation_and_ground_state": ["The learned potential PET-MAD, first guess at the structure, which DFT may not use (14 atoms): 17 s on 4 vCPUs (AMD EPYC).", "r²SCAN+rVV10 single point, 2 runs (14 atoms): 13 s (5×5×5 k-mesh) and 29 s (3×3×3 k-mesh, spin-polarised) on 4 vCPUs.", "r²SCAN+rVV10 relaxation (14 atoms, 3×3×3 k-mesh, 5 steps): 12 s on 16 vCPUs (AMD EPYC).", "r²SCAN+rVV10 single point with band energies, 2 runs (14 atoms, 3×3×3 k-mesh): 9 s (bands at 29 k-points) and 12 s (bands at 55 k-points) on 16 vCPUs.", "Together these used 13 vCPU-minutes."]}}